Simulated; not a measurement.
{"fragment": "Mo(CH2CHCHCH2)2(CH2CHCCH2)", "formula": "MoC12H17", "face": "Mo(110)", "about": "Part of a network of reactions for the thermal atomic layer deposition of Mo on itself. The slab was cut from the crystal at rev-vdW-DF2's lattice (a = 3.149 Å), and is 6.7 Å thick, with its lowest 50% of atoms held. In rev-vdW-DF2's tests of this slab with Cl, CO and an adatom, a finer k-mesh than the energies' moved an energy of adsorption by up to 0.03 eV (1.5%), a wider cell (where the site was the same) by 0.02 eV (0.8%), and more held layers by 0.02 eV (0.9%), where the percentages are of those energies' mean size. ", "method": "Plane-wave PAW DFT. rev-vdW-DF2 made the structures and vibrations, from starts that learned potentials proposed, and r²SCAN+rVV10, optB88-vdW and RPBE are single points on those structures. optB88-vdW is close kin to rev-vdW-DF2, so their agreement shows little, and RPBE has no dispersion, so it binds large fragments too weakly. A star marks what is adsorbed. Each fragment is alone in its cell on a clean face, where a film that grows is crowded and rough. Energies are electronic, with no zero-point energy unless they say so. The slab is Mo100, with its lowest 50 atoms held, in a cell of 1.75 nm² by 25 Å, with a dipole correction. Its k-mesh is 2×2 shifted for structures and 3×3 for energies, which are extrapolated from a Gaussian smearing of 0.2 eV. Each energy had a search for lower electronic states. rev-vdW-DF2's also tested for a magnet, and the other methods have spin only where it found one. Free molecules and solids were relaxed in rev-vdW-DF2 too, in cells and meshes of their own, and each method has one cutoff for them and the slab. Atoms count as bonded within 1.22 times the sum of their covalent radii plus 0.1 Å, and hollows of different stacking aren't told apart. Wavenumbers are with the slab held still, so by the reduced mass the stretch of a bond to one of its atoms is too low, by up to about half where that atom is much the lighter.", "search": "The learned potential PET-MAD relaxed 112 starts, which were made by docking it at random sites. It then tried 96 changes to the lowest. Another learned potential relaxed 144 more starts. DFT relaxed 6 of the proposed structures. Its state came from none of those searches' starts, but from a second search or a saddle's descent.", "known_errors": ["Against 9 binding energies of H, O and small molecules on Ru, Rh and Ir, derived from measurements, the mean absolute error was 0.33 eV (29% of the mean size) in rev-vdW-DF2, 0.49 (43%) in r²SCAN+rVV10, 0.33 (29%) in optB88-vdW and 0.29 (25%) in RPBE. In rev-vdW-DF2, all of them were too strong. RPBE's error is mostly that of NH₃ and two alkanes, which it binds too weakly or not at all. In rev-vdW-DF2, 7 differences between them of over 0.2 eV (0.61 on average) were 25% off, and 100% had the right sign. So rev-vdW-DF2 missed our pass mark (0.2 eV and 25%, with differences under 50% off and 85% right in sign). Trends between faces are barely tested. No measured case had a halogen, a precursor or a large ligand, or was on Mo or a compound.", "In all 26 whole reactions that were checked against tabulated enthalpies (of metal halides, carbonyls and RuO₄), all four methods put the way from the gaseous precursor to the film too far uphill, by a mean 1.6 to 1.9 eV a molecule (47% to 57% of the mean size). Their spread doesn't show this error, and how it's shared among the steps is unknown.", "A random 75 early fragments were searched again, about three times as hard and from another seed. In rev-vdW-DF2 that found a state over 0.1 eV lower (3% of a mean formation energy) in 6 of them, by at most 0.8 eV. The larger ones among them had had about 50 to 65 starts on PET-MAD, where later ones have 112."], "first_starts_that_became_something_else_on_PET-MAD": {"Mo(CH2CHCHCH2)(CH2CHCCH2)2* + H*": 8, "Mo(CH2CHCHCH2)(CH2CHCCH2)(CH2CHCHCH)* + H*": 6, "Mo(CH2CHCHCH2)2(CH2CCHCH)* + H*": 4, "Mo(CH2CHCHCH2)(CH2CHCCH2)* + CH2CHCHCH2*": 4, "others": 19}, "formation_energy_eV": {"reaction": "Mo(solid) + 12 CH4(g) → Mo(CH2CHCHCH2)2(CH2CHCCH2)* + 15.5 H2(g)", "rev-vdW-DF2": 7.31, "r²SCAN+rVV10": 8.14, "optB88-vdW": 7.71, "RPBE": 12.46, "range": "5.15 eV, 58% of their mean size (0.83 eV without RPBE)", "signs": "agree"}, "in_rev-vdW-DF2": {"bonded": "Mo to 4 Mo; C to 3 Mo (×5); H to 1 Mo (×5); C to 1 Mo (×5); C to 2 Mo", "bonds_to_the_slab_Å": {"Mo1–Mo(s)": [2.39, 2.58, 2.86, 2.98], "C2–Mo(s)": [2.37, 2.4, 2.45], "H3–Mo(s)": [2.11], "C5–Mo(s)": [2.17], "C7–Mo(s)": [2.35, 2.52, 2.58], "H8–Mo(s)": [2.08], "C9–Mo(s)": [2.29], "C12–Mo(s)": [2.23, 2.41, 2.51], "H14–Mo(s)": [2.13], "C15–Mo(s)": [2.46], "C19–Mo(s)": [2.53, 2.54], "H21–Mo(s)": [1.95], "C22–Mo(s)": [2.3], "C25–Mo(s)": [2.19, 2.33, 2.55], "C26–Mo(s)": [2.21], "C28–Mo(s)": [2.38, 2.39, 2.4], "H29–Mo(s)": [2.03]}, "own_bonds_Å": {"C2–H3": 1.15, "C2–C5": 1.48, "C5–C7": 1.46, "C7–H8": 1.15, "Mo1–C9": 2.39, "C7–C9": 1.5, "Mo1–H11": 2.07, "C9–H11": 1.14, "Mo1–C15": 2.33, "C12–C15": 1.52, "Mo1–C17": 2.14, "C15–C17": 1.46, "Mo1–C19": 2.45, "C17–C19": 1.48, "C19–H21": 1.17, "Mo1–C22": 2.48, "C22–C25": 1.49, "C25–C26": 1.43, "C26–C28": 1.47, "C28–H29": 1.16}, "bader_charge_e": -3.22, "bader_charges_e": {"Mo1": 0.72, "C2": -0.42, "C5": -0.17, "C7": -0.29, "C9": -0.35, "C12": -0.44, "C15": -0.23, "C17": -0.21, "C19": -0.34, "C22": -0.35, "C25": -0.47, "C26": -0.17, "C28": -0.43}, "work_function_eV": {"clean": 4.84, "with_it": 3.92}, "d_band_centre_of_the_bonded_atoms_when_clean_eV": -0.2, "largest_move_of_a_slab_atom_Å": 0.15, "wavenumbers_cm-1": "123 131 141 159 169 186 200 223 228 233 239 247 278 313 322 326 338 339 352 370 386 436 440 460 472 482 506 515 536 539 592 598 627 646 654 687 699 701 756 807 852 879 884 958 976 978 1001 1027 1029 1042 1054 1073 1080 1086 1091 1092 1120 1124 1137 1151 1186 1210 1220 1268 1274 1294 1297 1298 1318 1332 1348 1364 1405 2172 2332 2423 2433 2498 2539 2610 2771 2789 2799 2932 2950 2966 2988 3001 3019 3051", "poses_and_their_eV_above_it_on_the_structures_mesh": [["Mo to 4 Mo; C to 3 Mo (×5); H to 1 Mo (×5); C to 1 Mo (×5); C to 2 Mo", 0.0], ["Mo to 4 Mo; C to 3 Mo (×3); H to 1 Mo (×4); C to 1 Mo (×5); C to 2 Mo (×4)", 0.51], ["Mo to 4 Mo; C to 3 Mo (×4); H to 1 Mo (×4); C to 1 Mo (×5); C to 2 Mo (×2)", 0.63], ["Mo to 4 Mo; C to 2 Mo (×3); H to 1 Mo (×4); C to 1 Mo (×6); C to 3 Mo (×3)", 0.78], ["Mo to 4 Mo; C to 3 Mo (×3); H to 1 Mo (×5); C to 1 Mo (×5); C to 2 Mo (×3)", 0.88], ["Mo to 4 Mo; C to 3 Mo (×3); H to 1 Mo (×5); C to 1 Mo (×4); C to 2 Mo (×4)", 0.94]], "structure_Å": "Mo1 0.00 0.00 1.95; C2 -5.97 0.61 1.78; H3 -6.05 -0.51 2.05; H4 -6.84 1.12 2.24; C5 -4.70 1.21 2.23; H6 -4.70 2.05 2.93; C7 -3.45 0.52 1.92; H8 -3.52 -0.62 2.03; C9 -2.12 1.03 2.37; H10 -2.19 2.00 2.90; H11 -1.69 0.29 3.12; C12 2.95 -2.00 1.78; H13 3.98 -1.68 2.11; H14 2.90 -3.10 2.08; C15 1.93 -1.18 2.53; H16 2.43 -0.44 3.17; C17 0.68 -1.67 3.10; H18 0.50 -1.63 4.18; C19 -0.26 -2.42 2.23; H20 -1.17 -2.73 2.77; H21 0.28 -3.42 1.96; C22 1.37 2.04 2.29; H23 2.36 1.66 2.55; H24 0.71 1.98 3.19; C25 1.39 3.42 1.73; C26 0.39 4.33 2.20; H27 -0.33 4.02 2.98; C28 0.40 5.73 1.75; H29 1.42 6.22 1.99; H30 -0.38 6.34 2.27; Mo(s) -0.89 -1.20 0.09; Mo(s) -1.85 1.47 0.14; Mo(s) 1.88 -1.05 0.08; Mo(s) 0.92 1.53 0.09; Mo(s) -4.57 1.49 0.09; Mo(s) -6.35 -1.07 0.04; Mo(s) -7.32 1.51 0.02; Mo(s) -3.58 -1.14 0.03; Mo(s) 2.77 -3.65 0.03; Mo(s) 4.54 -1.13 0.04; Mo(s) 0.00 -3.66 0.04; Mo(s) -0.07 4.12 0.05; Mo(s) 2.74 4.00 0.10; Mo(s) -0.97 6.68 0.03; Mo(s) 1.80 6.59 0.03"}, "run_times": ["a search for a fragment's poses with the learned potential PET-MAD (130 atoms): 1,923 s on 16 vCPUs (AMD EPYC).", "relaxations with a learned potential, and not DFT (130 atoms): 50 s on one shared H100.", "rev-vdW-DF2 relaxation of a slab, 7 runs (100 to 130 atoms): 112 to 912 s each on 16 vCPUs (AMD EPYC, AMD EPYC 9755).", "rev-vdW-DF2 single point on a slab, with a search for lower electronic states, 3 runs (100 to 130 atoms): 64 to 1,510 s each on 16 vCPUs (AMD EPYC, AMD EPYC 9755).", "r²SCAN+rVV10 single point on a slab, with a search for lower electronic states, 2 runs (100 to 130 atoms): 253 to 686 s each on 16 vCPUs (AMD EPYC, AMD EPYC 9755).", "optB88-vdW single point on a slab, with a search for lower electronic states, 2 runs (100 to 130 atoms): 78 to 321 s each on 16 vCPUs (AMD EPYC, AMD EPYC 9755).", "RPBE single point on a slab, with a search for lower electronic states, 2 runs (100 to 130 atoms): 63 to 255 s each on 16 vCPUs (AMD EPYC, AMD EPYC 9755).", "rev-vdW-DF2 force constants of an adsorbate by finite differences in the DFT code, 5 runs (130 atoms): 3,185 to 3,629 s each on 16 vCPUs (AMD EPYC 9755)."]}